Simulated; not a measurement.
{"series": "Core levels after adsorption of HfI4 on Ru(0001)", "what_changes": "how the surface is ended", "about": "These values are gathered from the members' own records, and the series may have further members that aren't given here. A pair of members is compared in the methods that have both. The methods disagree on it if two put it in opposite orders, each by more than any stated margin, and it's otherwise too close to tell if one is within that margin. Signs are counted likewise. A percentage is null where the mean size is within the margin. Agreement between methods doesn't show that they're right.", "quantities": [{"quantity": "Hf 4f7/2 binding energy from the Fermi level, in eV", "methods_and_checks": ["Plane-wave PAW DFT in VASP 6.6.1, as the difference of total energies with and without a core hole, corrected on a surface for the hole's periodic images. Each functional takes the same structure, which r²SCAN+rVV10 in our DFT code relaxed, mostly from a learned potential's proposal. Each element's binding energies are tied to one measured line, so the functionals' agreement on their size shows little, and it's their changes between members that test them. The runs have a frozen core, and on our test molecules r²SCAN's 2p shifts of Al, Si, P and S were on average 6 to 7% larger than all-electron PySCF's, by up to 0.6 eV, and some metals' were off by as large a share or more. A small shift whose initial- and final-state parts nearly cancel can be off by a larger one. A member with unlike atoms of an element gives the sort that its note names. Unless the quantity names an element, that atom can be of another element from one member to the next, as the one that binds comes first. Outside metals each face has its own zero, its vacuum level, so a change of binding energy between faces includes that of their potentials, and spectra wouldn't show it as it stands. Members can differ in their site and coverage, and their own records have the known errors."], "members": [{"member": "bare Ru(0001)", "note": "4f7/2 of Hf in HfI4, bonded to 4 I, and to 3 Ru of the surface; its own record has a doubt; its sort is unchecked against measurements", "r²SCAN": 15.11, "RPBE": 15.03, "PBEsol": 15.0}, {"member": "Ru(0001), with a full layer of H in fcc hollows", "note": "4f7/2 of Hf in HfI4 (which has no bond to the surface), bonded to 4 I; its own record has a doubt; its sort is unchecked against measurements", "r²SCAN": 16.58, "RPBE": 16.35, "PBEsol": 16.28}, {"member": "Ru(0001), with a quarter layer of O in hcp hollows (2×2)", "note": "4f7/2 of Hf in HfI4, bonded to 4 I, and to O and 2 Ru of the surface; its own record has a doubt; its sort is unchecked against measurements", "r²SCAN": 15.59, "RPBE": 15.42, "PBEsol": 15.35}], "agreement": {"margin": 0.1, "all methods": {"on_each_member's_sign": {"agree": 3, "disagree": 0}, "on_each_pair's_order": {"agree": 3, "disagree": 0}}, "RPBE against r²SCAN": {"on_each_member's_sign": {"agree": 3, "disagree": 0}, "on_each_pair's_order": {"agree": 3, "disagree": 0}, "mean_difference": -0.16, "mean_absolute_difference_as_percent_of_the_mean_size": 1.0, "mean_absolute_difference_in_changes_between_members_as_percent_of_their_mean_size": 10.2}, "PBEsol against r²SCAN": {"on_each_member's_sign": {"agree": 3, "disagree": 0}, "on_each_pair's_order": {"agree": 3, "disagree": 0}, "mean_difference": -0.217, "mean_absolute_difference_as_percent_of_the_mean_size": 1.4, "mean_absolute_difference_in_changes_between_members_as_percent_of_their_mean_size": 12.9}}}, {"quantity": "shift from free HfI4's Hf bonded to 4 I, in eV", "methods_and_checks": ["Plane-wave PAW DFT in VASP 6.6.1, as the difference of total energies with and without a core hole, corrected on a surface for the hole's periodic images. Each functional takes the same structure, which r²SCAN+rVV10 in our DFT code relaxed, mostly from a learned potential's proposal. Each element's binding energies are tied to one measured line, so the functionals' agreement on their size shows little, and it's their changes between members that test them. The runs have a frozen core, and on our test molecules r²SCAN's 2p shifts of Al, Si, P and S were on average 6 to 7% larger than all-electron PySCF's, by up to 0.6 eV, and some metals' were off by as large a share or more. A small shift whose initial- and final-state parts nearly cancel can be off by a larger one. A member with unlike atoms of an element gives the sort that its note names. Unless the quantity names an element, that atom can be of another element from one member to the next, as the one that binds comes first. Outside metals each face has its own zero, its vacuum level, so a change of binding energy between faces includes that of their potentials, and spectra wouldn't show it as it stands. Members can differ in their site and coverage, and their own records have the known errors."], "members": [{"member": "bare Ru(0001)", "note": "4f7/2 of Hf in HfI4, bonded to 4 I, and to 3 Ru of the surface; counted from free HfI4's Hf bonded to 4 I; its own record has a doubt; its sort is unchecked against measurements", "r²SCAN": -3.14, "RPBE": -3.02, "PBEsol": -2.78}, {"member": "Ru(0001), with a full layer of H in fcc hollows", "note": "4f7/2 of Hf in HfI4 (which has no bond to the surface), bonded to 4 I; counted from free HfI4's Hf bonded to 4 I; its own record has a doubt; its sort is unchecked against measurements", "r²SCAN": -1.71, "RPBE": -1.73, "PBEsol": -1.65}, {"member": "Ru(0001), with a quarter layer of O in hcp hollows (2×2)", "note": "4f7/2 of Hf in HfI4, bonded to 4 I, and to O and 2 Ru of the surface; counted from free HfI4's Hf bonded to 4 I; its own record has a doubt; its sort is unchecked against measurements", "r²SCAN": -2.49, "RPBE": -2.48, "PBEsol": -2.31}], "agreement": {"margin": 0.1, "all methods": {"on_each_member's_sign": {"agree": 3, "disagree": 0}, "on_each_pair's_order": {"agree": 3, "disagree": 0}}, "RPBE against r²SCAN": {"on_each_member's_sign": {"agree": 3, "disagree": 0}, "on_each_pair's_order": {"agree": 3, "disagree": 0}, "mean_difference": 0.0367, "mean_absolute_difference_as_percent_of_the_mean_size": 2.0, "mean_absolute_difference_in_changes_between_members_as_percent_of_their_mean_size": 9.8}, "PBEsol against r²SCAN": {"on_each_member's_sign": {"agree": 3, "disagree": 0}, "on_each_pair's_order": {"agree": 3, "disagree": 0}, "mean_difference": 0.2, "mean_absolute_difference_as_percent_of_the_mean_size": 8.2, "mean_absolute_difference_in_changes_between_members_as_percent_of_their_mean_size": 21.0}}}, {"quantity": "I 3d5/2 binding energy from the Fermi level, in eV", "methods_and_checks": ["Plane-wave PAW DFT in VASP 6.6.1, as the difference of total energies with and without a core hole, corrected on a surface for the hole's periodic images. Each functional takes the same structure, which r²SCAN+rVV10 in our DFT code relaxed, mostly from a learned potential's proposal. Each element's binding energies are tied to one measured line, so the functionals' agreement on their size shows little, and it's their changes between members that test them. The runs have a frozen core, and on our test molecules r²SCAN's 2p shifts of Al, Si, P and S were on average 6 to 7% larger than all-electron PySCF's, by up to 0.6 eV, and some metals' were off by as large a share or more. A small shift whose initial- and final-state parts nearly cancel can be off by a larger one. A member with unlike atoms of an element gives the sort that its note names. Unless the quantity names an element, that atom can be of another element from one member to the next, as the one that binds comes first. Outside metals each face has its own zero, its vacuum level, so a change of binding energy between faces includes that of their potentials, and spectra wouldn't show it as it stands. Members can differ in their site and coverage, and their own records have the known errors."], "members": [{"member": "bare Ru(0001)", "note": "3d5/2 of I in HfI4, bonded to Hf, and to 3 Ru of the surface; its own record has a doubt; its sort is unchecked against measurements", "r²SCAN": 620.31, "RPBE": 620.34, "PBEsol": 620.33}, {"member": "Ru(0001), with a full layer of H in fcc hollows", "note": "3d5/2 of I in HfI4 (which has no bond to the surface), bonded to Hf; its own record has a doubt; its sort is unchecked against measurements", "r²SCAN": 620.11, "RPBE": 620.12, "PBEsol": 620.08}, {"member": "Ru(0001), with a quarter layer of O in hcp hollows (2×2)", "note": "3d5/2 of I in HfI4, bonded to Hf, and to 3 Ru of the surface; its own record has a doubt; its sort is unchecked against measurements", "r²SCAN": 620.01, "RPBE": 620.08, "PBEsol": 620.08}], "agreement": {"margin": 0.1, "all methods": {"on_each_member's_sign": {"agree": 3, "disagree": 0}, "on_each_pair's_order": {"agree": 2, "disagree": 0, "too_close_to_tell": 1}}, "RPBE against r²SCAN": {"on_each_member's_sign": {"agree": 3, "disagree": 0}, "on_each_pair's_order": {"agree": 2, "disagree": 0, "too_close_to_tell": 1}, "mean_difference": 0.0367, "mean_absolute_difference_as_percent_of_the_mean_size": 0.0, "mean_absolute_difference_in_changes_between_members_as_percent_of_their_mean_size": 20.0}, "PBEsol against r²SCAN": {"on_each_member's_sign": {"agree": 3, "disagree": 0}, "on_each_pair's_order": {"agree": 2, "disagree": 0, "too_close_to_tell": 1}, "mean_difference": 0.02, "mean_absolute_difference_as_percent_of_the_mean_size": 0.0, "mean_absolute_difference_in_changes_between_members_as_percent_of_their_mean_size": 33.3}}}, {"quantity": "shift from free HfI4's I bonded to Hf, in eV", "methods_and_checks": ["Plane-wave PAW DFT in VASP 6.6.1, as the difference of total energies with and without a core hole, corrected on a surface for the hole's periodic images. Each functional takes the same structure, which r²SCAN+rVV10 in our DFT code relaxed, mostly from a learned potential's proposal. Each element's binding energies are tied to one measured line, so the functionals' agreement on their size shows little, and it's their changes between members that test them. The runs have a frozen core, and on our test molecules r²SCAN's 2p shifts of Al, Si, P and S were on average 6 to 7% larger than all-electron PySCF's, by up to 0.6 eV, and some metals' were off by as large a share or more. A small shift whose initial- and final-state parts nearly cancel can be off by a larger one. A member with unlike atoms of an element gives the sort that its note names. Unless the quantity names an element, that atom can be of another element from one member to the next, as the one that binds comes first. Outside metals each face has its own zero, its vacuum level, so a change of binding energy between faces includes that of their potentials, and spectra wouldn't show it as it stands. Members can differ in their site and coverage, and their own records have the known errors."], "members": [{"member": "bare Ru(0001)", "note": "3d5/2 of I in HfI4, bonded to Hf, and to 3 Ru of the surface; counted from free HfI4's I bonded to Hf; its own record has a doubt; its sort is unchecked against measurements", "r²SCAN": -0.94, "RPBE": -1.02, "PBEsol": -0.81}, {"member": "Ru(0001), with a full layer of H in fcc hollows", "note": "3d5/2 of I in HfI4 (which has no bond to the surface), bonded to Hf; counted from free HfI4's I bonded to Hf; its own record has a doubt; its sort is unchecked against measurements", "r²SCAN": -1.19, "RPBE": -1.27, "PBEsol": -1.21}, {"member": "Ru(0001), with a quarter layer of O in hcp hollows (2×2)", "note": "3d5/2 of I in HfI4, bonded to Hf, and to 3 Ru of the surface; counted from free HfI4's I bonded to Hf; its own record has a doubt; its sort is unchecked against measurements", "r²SCAN": -1.08, "RPBE": -1.13, "PBEsol": -0.93}], "agreement": {"margin": 0.1, "all methods": {"on_each_member's_sign": {"agree": 3, "disagree": 0}, "on_each_pair's_order": {"agree": 3, "disagree": 0}}, "RPBE against r²SCAN": {"on_each_member's_sign": {"agree": 3, "disagree": 0}, "on_each_pair's_order": {"agree": 3, "disagree": 0}, "mean_difference": -0.07, "mean_absolute_difference_as_percent_of_the_mean_size": 6.5, "mean_absolute_difference_in_changes_between_members_as_percent_of_their_mean_size": 12.0}, "PBEsol against r²SCAN": {"on_each_member's_sign": {"agree": 3, "disagree": 0}, "on_each_pair's_order": {"agree": 3, "disagree": 0}, "mean_difference": 0.0867, "mean_absolute_difference_as_percent_of_the_mean_size": 9.3, "mean_absolute_difference_in_changes_between_members_as_percent_of_their_mean_size": 68.0}}}, {"quantity": "shift from the substrate's own line, of a surface atom that the species has changed, in eV", "methods_and_checks": ["Plane-wave PAW DFT in VASP 6.6.1, as the difference of total energies with and without a core hole, corrected on a surface for the hole's periodic images. Each functional takes the same structure, which r²SCAN+rVV10 in our DFT code relaxed, mostly from a learned potential's proposal. Each element's binding energies are tied to one measured line, so the functionals' agreement on their size shows little, and it's their changes between members that test them. The runs have a frozen core, and on our test molecules r²SCAN's 2p shifts of Al, Si, P and S were on average 6 to 7% larger than all-electron PySCF's, by up to 0.6 eV, and some metals' were off by as large a share or more. A small shift whose initial- and final-state parts nearly cancel can be off by a larger one. A member with unlike atoms of an element gives the sort that its note names. Unless the quantity names an element, that atom can be of another element from one member to the next, as the one that binds comes first. Outside metals each face has its own zero, its vacuum level, so a change of binding energy between faces includes that of their potentials, and spectra wouldn't show it as it stands. Members can differ in their site and coverage, and their own records have the known errors."], "members": [{"member": "bare Ru(0001)", "note": "3d5/2 of surface Ru bonded to 9 Ru, and to Hf of the species; its own record has a doubt; its sort is unchecked against measurements", "r²SCAN": -0.55, "RPBE": -0.52, "PBEsol": -0.52}, {"member": "Ru(0001), with a quarter layer of O in hcp hollows (2×2)", "note": "3d5/2 of surface Ru bonded to 9 Ru, and to I of the species; its own record has a doubt; its sort is unchecked against measurements", "r²SCAN": -0.43, "RPBE": -0.4, "PBEsol": -0.37}], "agreement": {"margin": 0.1, "all methods": {"on_each_member's_sign": {"agree": 2, "disagree": 0}, "on_each_pair's_order": {"agree": 1, "disagree": 0}}, "RPBE against r²SCAN": {"on_each_member's_sign": {"agree": 2, "disagree": 0}, "on_each_pair's_order": {"agree": 1, "disagree": 0}, "mean_difference": 0.03, "mean_absolute_difference_as_percent_of_the_mean_size": 6.1, "mean_absolute_difference_in_changes_between_members_as_percent_of_their_mean_size": 0.0}, "PBEsol against r²SCAN": {"on_each_member's_sign": {"agree": 2, "disagree": 0}, "on_each_pair's_order": {"agree": 1, "disagree": 0}, "mean_difference": 0.045, "mean_absolute_difference_as_percent_of_the_mean_size": 9.2, "mean_absolute_difference_in_changes_between_members_as_percent_of_their_mean_size": 25.0}}}]}